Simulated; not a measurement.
{"formula": "As2Se3", "space_group": "C2/m", "property": "a dopant's or impurity's charge states, levels and formation energy", "of": {"defect": "interstitial Ta"}, "series": ["Guests between the atoms in As2Se3 (C2/m)", "Ta between the atoms in different crystals"], "results": {"r²SCAN+rVV10": {"method": {"name": "r²SCAN+rVV10 supercell at one k-point, searched from several starting structures in PBEsol, with more supplied afterwards, corrected for its size, and set against HSE06's band edges, with the energies of the states that are stable or nearly so from a larger supercell of 100 atoms at four k-points", "program": "VASP 6.6.1 for the supercells and the alignment of the band edges, and our DFT code for the host's permittivities, gap in HSE06 and competing phases, with our own scripts for the search, the relaxations and the size correction", "known_error": "As it's run here, against 10 measured levels of interstitials (all in Si or Ge), this method was 0.08 eV off on average, or 7% of the gap (18% at worst), where guessing mid-gap is 27% off. Any that it didn't find in the gap (2) count as at its edge. That passed our mark. As it's run here, against 33 measured levels of 4d and 5d metals on a site (21 in Si or Ge), this method was 0.18 eV off on average, or 14% of the gap (35% at worst), and mostly too high, where guessing mid-gap is 26% off. Any that it didn't find in the gap (5) count as at its edge. That passed our mark. For impurities of all sorts it missed our pass mark in Ge, since it lacked over a fifth of the levels and it often mistook the change from one guest to another: 29 levels were 24% of the gap off on average, and mostly too high. The tests of the method as it's run here weren't blind: the calculation, and our rules for which values count, were refined after results on those cases had been seen, though nothing was fitted to them. Formation energies were checked only for 8 interstitial 3d metals in Si, and were 0.43 eV (16%) from measured ones on average, and mostly too low.", "formation_energies": "They are VASP's, all lowered by 0.04 eV, which is our DFT code's difference from it on single points at a charge of +3, each with its own elements. That is because VASP's PAW files here are lighter."}, "values": {"host_band_gap_in_HSE06_eV": 1.06, "stable_charges": null, "transition_levels": [{"charges": "+5/+4", "above_valence_band_eV": 0.07, "below_conduction_band_eV": 0.99}, {"charges": "+4/+3", "above_valence_band_eV": 0.13, "below_conduction_band_eV": 0.93}, {"charges": "+3/+1", "above_valence_band_eV": null, "below_conduction_band_eV": null}, {"charges": "+1/0", "above_valence_band_eV": null, "below_conduction_band_eV": null}, {"charges": "0/-1", "above_valence_band_eV": 0.66, "below_conduction_band_eV": 0.4}, {"charges": "-1/-2", "above_valence_band_eV": 0.82, "below_conduction_band_eV": 0.24}, {"charges": "-2/-3", "above_valence_band_eV": 0.95, "below_conduction_band_eV": 0.11}], "formation_energy_with_fermi_level_at_valence_band_top_eV": {"+5": 0.36, "+4": 0.42, "+3": 0.55, "+2": 1.21, "+1": null, "0": 2.42, "-1": 3.07, "-2": 3.9, "-3": 4.85}, "formation_energy_with_fermi_level_in_mid_gap_eV": null, "growth_for_these_energies": {"favours_the_defect": "most", "chemical_potentials_from_elements_at_0_K_eV": {"Ta": -2.43}, "in_equilibrium_with": ["elemental As", "solid TaSe₃ from the Materials Project"]}, "unpaired_electrons": {"+5": 0, "+4": 1, "+3": 0, "+1": 0, "0": 1, "-1": 0, "-2": 1, "-3": 0}}, "bader_charges": {"method": "Bader's partition of r²SCAN+rVV10's density in our DFT code, on VASP's structures and spins, in units of e. They are usually much smaller than formal charges.", "by_the_cell's_charge": {"+5": {"guest": 1.95, "nearest_neighbours": [{"element": "Se", "count": 6, "mean_charge": -0.47, "in_the_perfect_crystal": -0.4}]}, "+4": {"guest": 1.74, "nearest_neighbours": [{"element": "As", "count": 2, "mean_charge": 0.45, "in_the_perfect_crystal": 0.66}, {"element": "Se", "count": 4, "mean_charge": -0.52, "in_the_perfect_crystal": -0.39}]}, "+3": {"guest": 1.85, "nearest_neighbours": [{"element": "As", "count": 1, "mean_charge": 0.25, "in_the_perfect_crystal": 0.66}, {"element": "Se", "count": 6, "mean_charge": -0.49, "in_the_perfect_crystal": -0.4}]}, "0": {"guest": 1.75, "nearest_neighbours": [{"element": "Se", "count": 6, "mean_charge": -0.57, "in_the_perfect_crystal": -0.4}]}, "−1": {"guest": 1.78, "nearest_neighbours": [{"element": "As", "count": 1, "mean_charge": -0.09, "in_the_perfect_crystal": 0.54}, {"element": "Se", "count": 5, "mean_charge": -0.61, "in_the_perfect_crystal": -0.4}]}, "−2": {"guest": 1.72, "nearest_neighbours": [{"element": "Se", "count": 6, "mean_charge": -0.61, "in_the_perfect_crystal": -0.4}]}, "−3": {"guest": 1.77, "nearest_neighbours": [{"element": "As", "count": 1, "mean_charge": -0.11, "in_the_perfect_crystal": 0.54}, {"element": "Se", "count": 5, "mean_charge": -0.66, "in_the_perfect_crystal": -0.4}]}}}, "second_code": {"method": "Our DFT code repeated the stable states in r²SCAN+rVV10 as single points on VASP's structures and spins, with its own PAW files and its own energies of the elements. It then searched each for a lower electronic state, with the spin free and the atoms held. The structures, the band edges, any change in a larger supercell and any hydrogen-like estimate are taken from the first calculation, so those aren't checked.", "levels_above_valence_band": {"(+5/+4)": {"VASP_eV": 0.07, "dft_eV": 0.05, "difference_as_percent_of_the_gap": -1.7}, "(+4/+3)": {"VASP_eV": 0.13, "dft_eV": 0.15, "difference_as_percent_of_the_gap": 2.2}, "(0/−1)": {"VASP_eV": 0.66, "dft_eV": 0.66, "difference_as_percent_of_the_gap": 0.3}, "(−1/−2)": {"VASP_eV": 0.82, "dft_eV": 0.82, "difference_as_percent_of_the_gap": -0.2}, "(−2/−3)": {"VASP_eV": 0.95, "dft_eV": 0.97, "difference_as_percent_of_the_gap": 1.6}}, "search_by_charge": {"+5": "It found no state more than 0.05 eV lower.", "+4": "It found no state more than 0.05 eV lower.", "+3": "It found no state more than 0.05 eV lower.", "0": "It found no state more than 0.05 eV lower.", "−1": "It found no state more than 0.05 eV lower.", "−2": "It found no state more than 0.05 eV lower.", "−3": "It found no state more than 0.05 eV lower."}}, "g0w0": {"method": "Our DFT code ran G₀W₀ from r²SCAN, without spin–orbit coupling, on the host's own cell, with a k-mesh of 7×4×3, and on the defect's closed shells, with the supercell's 50 sites and one k-point. A closed shell's quasiparticle gives the level with the atoms held, and our own code corrects that for the cell's size, taking its charge as a point. VASP's energy of the relaxation that follows is added where an electron leaves, and subtracted where one arrives. A level that takes several electrons at once is the mean of its steps. These levels weren't converged in the cell's size or checked against measurements, and a d or f level can depend strongly on the functional from which G₀W₀ starts.", "host's_gap_eV": 1.04, "levels": {"(+5/+4)": {"r²SCAN+rVV10's_level_as_percent_of_HSE06's_gap": 6, "G₀W₀'s_level_above_its_valence_band_eV": 0.08, "as_percent_of_its_gap": 7, "steps": [{"from_charge": 5, "to_charge": 4, "G₀W₀'s_level_with_the_atoms_held_eV": 0.84, "r²SCAN+rVV10's_relaxation_energy_eV": 0.51, "change_in_a_larger_supercell_eV": -0.26, "doubt": "The guest has a host atom's site at a charge of +5 but not at +4, so this relaxation energy includes that rearrangement."}]}, "(+4/+3)": {"r²SCAN+rVV10's_level_as_percent_of_HSE06's_gap": 12, "G₀W₀'s_level_above_its_valence_band_eV": 0.01, "as_percent_of_its_gap": 1, "steps": [{"from_charge": 3, "to_charge": 4, "G₀W₀'s_level_with_the_atoms_held_eV": -0.19, "r²SCAN+rVV10's_relaxation_energy_eV": 0.47, "change_in_a_larger_supercell_eV": -0.27, "doubt": "The guest has a host atom's site at a charge of +3 but not at +4, so this relaxation energy includes that rearrangement."}]}}}}, "HSE06": {"method": {"name": "HSE06 supercell at one k-point, with the atoms relaxed from where r²SCAN+rVV10 left them after a search in PBEsol, and from the structures that were supplied afterwards, and corrected for its size, with r²SCAN+rVV10's changes of energy in a larger supercell of 100 atoms at four k-points", "program": "Our DFT code, after the semilocal runs in VASP 6.6.1, with our own scripts for the search, the relaxations and the size correction", "known_error": "As it's run here, against 9 measured levels of interstitials (all in Si or Ge), this method was 0.13 eV off on average, or 12% of the gap (28% at worst), where guessing mid-gap is 26% off. Any that it didn't find in the gap (2) count as at its edge. That missed our pass mark, since it lacked over a fifth of the levels. It gave no value for 1 more. As it's run here, against 33 measured levels of 4d and 5d metals on a site (21 in Si or Ge), this method was 0.12 eV off on average, or 10% of the gap (32% at worst), and mostly too high, where guessing mid-gap is 26% off. Any that it didn't find in the gap (6) count as at its edge. That passed our mark. For impurities of all sorts it missed our pass mark in Ge, since it lacked over a fifth of the levels and it often mistook the change from one guest to another: 30 levels were 24% of the gap off on average, and mostly too high. The tests of the method as it's run here weren't blind: the calculation, and our rules for which values count, were refined after results on those cases had been seen, though nothing was fitted to them."}, "values": {"host_band_gap_eV": 1.02, "stable_charges": null, "transition_levels": [{"charges": "+5/+3", "above_valence_band_eV": 0.19, "below_conduction_band_eV": 0.83}, {"charges": "+3/-1", "above_valence_band_eV": null, "below_conduction_band_eV": null}, {"charges": "-1/-3", "above_valence_band_eV": null, "below_conduction_band_eV": null}]}}, "DD-RSH-CAM": {"method": {"name": "DD-RSH-CAM supercell at one k-point, with the atoms relaxed from where r²SCAN+rVV10 left them after a search in PBEsol, and from the structures that were supplied afterwards, and corrected for its size, with r²SCAN+rVV10's changes of energy in a larger supercell of 100 atoms at four k-points", "program": "Our DFT code, after the semilocal runs in VASP 6.6.1, with our own scripts for the search, the relaxations and the size correction", "known_error": "As it's run here, against 9 measured levels of interstitials (all in Si or Ge), this method was 0.23 eV off on average, or 20% of the gap (54% at worst), and mostly too high, where guessing mid-gap is 26% off. Any that it didn't find in the gap (2) count as at its edge. That missed our pass mark, since it lacked over a fifth of the levels. It gave no value for 1 more. As it's run here, against 31 measured levels of 4d and 5d metals on a site (21 in Si or Ge), this method was 0.17 eV off on average, or 13% of the gap (32% at worst), and mostly too high, where guessing mid-gap is 25% off. Any that it didn't find in the gap (6) count as at its edge. That passed our mark. It gave no value for 2 more. For impurities of all sorts it missed our pass mark in Ge, since it lacked over a fifth of the levels and it often mistook the change from one guest to another: 30 levels were 23% of the gap off on average, and mostly too high. The tests of the method as it's run here weren't blind: the calculation, and our rules for which values count, were refined after results on those cases had been seen, though nothing was fitted to them."}, "values": {"host_band_gap_eV": 0.94, "stable_charges": null, "transition_levels": [{"charges": "+5/+3", "above_valence_band_eV": 0.12, "below_conduction_band_eV": 0.82}, {"charges": "+3/0", "above_valence_band_eV": null, "below_conduction_band_eV": null}, {"charges": "0/-1", "above_valence_band_eV": 0.7, "below_conduction_band_eV": 0.24}, {"charges": "-1/-2", "above_valence_band_eV": 0.77, "below_conduction_band_eV": 0.17}]}}}, "explaining_quantities": {"about": "These are for the first supercell, and the charges that came out stable, except those whose energy is only an estimate. Each functional relaxes from the last one's structure, and stops once it's predicted to gain under 8 meV more (16 in r²SCAN, after its first step), so distances may be a few hundredths of an Å off its own minimum, or still the last one's. One k-point can split bonds that should be equal, by as much as 6% for a soft centre in a narrow gap, and so a splitting of that size doesn't show a real distortion. A guest's move off its site may be false too. Orbitals are Kohn–Sham ones at the supercell's one k-point, which misses the band edges, and count from that functional's own valence-band top with no correction for the cell's charge, so they aren't transition levels. The nearest atoms needn't all be bonded.", "host_band_edges_on_r²SCAN+rVV10's_structure_with_the_mean_potentials_aligned": {"r²SCAN+rVV10": {"valence_band_top_eV": 0.0, "conduction_band_bottom_eV": 0.74}, "HSE06": {"valence_band_top_eV": -0.15, "conduction_band_bottom_eV": 0.91}}, "host_static_permittivity_in_r²SCAN_principal_values": [13.2, 77.5, 100.7], "r²SCAN+rVV10": {"moments_and_shares": "within VASP's atomic spheres", "by_charge": {"+5": {"is_settled": false, "nearest_atoms_Å": {"Se": [2.51, 2.51, 2.58, 2.64, 2.69, 2.71]}, "largest_move_of_a_host_atom_Å": 3.4, "the_cell's_moment_μB": 0, "highest_filled_orbital": {"eV": -0.17, "percent_on_the_guest": 1}, "lowest_empty_orbital": {"eV": 0.89, "percent_on_the_guest": 24}}, "+4": {"is_settled": false, "nearest_atoms_Å": {"Se": [2.48, 2.52, 2.53, 2.53], "As": [2.7, 2.72]}, "largest_move_of_a_host_atom_Å": 1.2, "the_cell's_moment_μB": 1, "moment_on_the_guest_μB": 0.42, "highest_filled_orbital": {"eV": 0.22, "percent_on_the_guest": 39}, "lowest_empty_orbital": {"eV": 0.75, "percent_on_the_guest": 30}}, "+3": {"is_settled": false, "nearest_atoms_Å": {"Se": [2.52, 2.56, 2.58, 2.7, 2.74, 2.77], "As": [2.78]}, "largest_move_of_a_host_atom_Å": 3.22, "the_cell's_moment_μB": 0, "highest_filled_orbital": {"eV": -0.01, "percent_on_the_guest": 8}, "lowest_empty_orbital": {"eV": 1.0, "percent_on_the_guest": 19}}, "0": {"is_settled": false, "nearest_atoms_Å": {"Se": [2.51, 2.53, 2.58, 2.63, 2.63, 2.66]}, "largest_move_of_a_host_atom_Å": 4.65, "the_cell's_moment_μB": 1, "moment_on_the_guest_μB": 0.49, "highest_filled_orbital": {"eV": 0.52, "percent_on_the_guest": 46}, "lowest_empty_orbital": {"eV": 1.06, "percent_on_the_guest": 41}}, "-1": {"is_settled": false, "nearest_atoms_Å": {"Se": [2.47, 2.49, 2.5, 2.64, 2.68], "As": [2.67]}, "largest_move_of_a_host_atom_Å": 2.77, "the_cell's_moment_μB": 0, "highest_filled_orbital": {"eV": 0.08, "percent_on_the_guest": 6}, "lowest_empty_orbital": {"eV": 1.03, "percent_on_the_guest": 28}}, "-2": {"is_settled": false, "nearest_atoms_Å": {"Se": [2.51, 2.52, 2.54, 2.55, 2.61, 2.81]}, "largest_move_of_a_host_atom_Å": 4.65, "the_cell's_moment_μB": 1, "moment_on_the_guest_μB": 0.49, "highest_filled_orbital": {"eV": 0.54, "percent_on_the_guest": 43}, "lowest_empty_orbital": {"percent_on_the_guest": 30}}, "-3": {"is_settled": false, "nearest_atoms_Å": {"Se": [2.46, 2.47, 2.5, 2.67, 2.67], "As": [2.68]}, "largest_move_of_a_host_atom_Å": 2.75, "the_cell's_moment_μB": 0, "highest_filled_orbital": {"eV": 0.25, "percent_on_the_guest": 6}, "lowest_empty_orbital": {"eV": 1.19, "percent_on_the_guest": 17}}}}, "HSE06": {"moments_and_shares": "Hirshfeld's and Voronoi's, in our DFT code", "by_charge": {"+5": {"is_settled": false, "nearest_atoms_Å": {"Se": [2.5, 2.53, 2.56, 2.63, 2.68, 2.69]}, "largest_move_of_a_host_atom_Å": 3.34, "the_cell's_moment_μB": 0, "highest_filled_orbital": {"eV": -0.19, "percent_on_the_guest": 1}, "lowest_empty_orbital": {"eV": 1.3, "percent_on_the_guest": 17}}, "+3": {"is_settled": false, "nearest_atoms_Å": {"Se": [2.5, 2.56, 2.57, 2.69, 2.74, 2.77], "As": [2.75]}, "largest_move_of_a_host_atom_Å": 3.22, "the_cell's_moment_μB": 0, "highest_filled_orbital": {"eV": -0.04, "percent_on_the_guest": 6}, "lowest_empty_orbital": {"eV": 1.37, "percent_on_the_guest": 11}}, "-1": {"is_settled": false, "nearest_atoms_Å": {"Se": [2.45, 2.46, 2.55, 2.62, 2.67], "As": [2.68]}, "largest_move_of_a_host_atom_Å": 2.76, "the_cell's_moment_μB": 0, "highest_filled_orbital": {"eV": 0.04, "percent_on_the_guest": 4}, "lowest_empty_orbital": {"eV": 1.46, "percent_on_the_guest": 18}}, "-3": {"is_settled": false, "nearest_atoms_Å": {"Se": [2.43, 2.46, 2.48, 2.65, 2.69], "As": [2.69]}, "largest_move_of_a_host_atom_Å": 2.75, "the_cell's_moment_μB": 0, "highest_filled_orbital": {"eV": 0.2, "percent_on_the_guest": 5}, "lowest_empty_orbital": {"eV": 1.61, "percent_on_the_guest": 11}}}}, "DD-RSH-CAM": {"moments_and_shares": "Hirshfeld's and Voronoi's, in our DFT code", "by_charge": {"+5": {"is_settled": false, "nearest_atoms_Å": {"Se": [2.51, 2.52, 2.58, 2.63, 2.67, 2.7]}, "largest_move_of_a_host_atom_Å": 3.34, "the_cell's_moment_μB": 0, "highest_filled_orbital": {"eV": -0.18, "percent_on_the_guest": 1}, "lowest_empty_orbital": {"eV": 1.17, "percent_on_the_guest": 19}}, "+3": {"is_settled": false, "nearest_atoms_Å": {"Se": [2.51, 2.57, 2.57, 2.71, 2.73, 2.77], "As": [2.77]}, "largest_move_of_a_host_atom_Å": 3.22, "the_cell's_moment_μB": 0, "highest_filled_orbital": {"eV": -0.03, "percent_on_the_guest": 6}, "lowest_empty_orbital": {"eV": 1.26, "percent_on_the_guest": 13}}, "0": {"is_settled": false, "nearest_atoms_Å": {"Se": [2.52, 2.53, 2.58, 2.62, 2.63, 2.65]}, "largest_move_of_a_host_atom_Å": 4.66, "the_cell's_moment_μB": 1, "moment_on_the_guest_μB": 0.6, "highest_filled_orbital": {"eV": 0.43, "percent_on_the_guest": 33}, "lowest_empty_orbital": {"eV": 1.31, "percent_on_the_guest": 28}}, "-1": {"is_settled": false, "nearest_atoms_Å": {"Se": [2.47, 2.49, 2.51, 2.63, 2.66], "As": [2.68]}, "largest_move_of_a_host_atom_Å": 2.77, "the_cell's_moment_μB": 0, "highest_filled_orbital": {"eV": 0.06, "percent_on_the_guest": 4}, "lowest_empty_orbital": {"eV": 1.28, "percent_on_the_guest": 19}}, "-2": {"is_settled": false, "nearest_atoms_Å": {"Se": [2.51, 2.54, 2.55, 2.55, 2.59, 2.79]}, "largest_move_of_a_host_atom_Å": 4.66, "the_cell's_moment_μB": 1, "moment_on_the_guest_μB": 0.61, "highest_filled_orbital": {"eV": 0.45, "percent_on_the_guest": 32}, "lowest_empty_orbital": {"eV": 1.34, "percent_on_the_guest": 24}}}}}, "structure": {"host": {"relaxed_in": "r²SCAN+rVV10", "relaxed_by": "our DFT code", "cell": {"a": 13.681, "b": 3.733, "c": 9.505, "beta": 94.74}, "sites": [["As", "4i", 0.1153, 0, 0.4327], ["As", "4i", 0.2954, 0, 0.8623], ["Se", "4i", 0.131, 0, 0.966], ["Se", "4i", 0.2728, 0, 0.3345], ["Se", "4i", 0.4666, 0, 0.7111]], "starting_structure": "a measured one from the Crystallography Open Database"}, "defect_in_r²SCAN+rVV10": {"supercell_vectors_Å": [[-0.808, 0.0, 9.471], [6.841, -9.333, 0.016], [6.841, 9.333, 0.016]], "the_16_nearest_atoms_from_the_guest_by_charge_Å": {"+5, not settled": [["Se", 0.7, -1.69, 1.71], ["Se", 2.05, -0.1, -1.45], ["Se", 0.89, 1.86, 1.55], ["Se", -1.16, -1.81, -1.52], ["Se", -2.44, 0.13, 1.13], ["Se", -1.07, 1.87, -1.64], ["As", 2.6, 1.95, -0.17], ["As", -1.69, -1.75, 2.59], ["As", 0.91, -2.15, -2.76], ["As", 0.74, 1.97, -3.22], ["As", -0.19, -3.85, 0.22], ["As", -1.9, 2.07, 2.78], ["As", -0.12, 4.05, 0.03], ["Se", 2.13, -3.72, -1.22], ["As", -2.37, 0.03, -3.8], ["Se", -0.1, 0.04, -4.61]], "+4, not settled": [["Se", 0.24, 0.0, -2.47], ["Se", 2.02, 0.0, 1.49], ["Se", -1.47, 1.86, 0.89], ["Se", -1.45, -1.87, 0.9], ["As", 1.37, 2.23, -0.66], ["As", 1.38, -2.25, -0.65], ["As", 0.4, -0.02, 3.25], ["Se", -3.16, -0.01, -1.65], ["As", 2.76, 0.0, -3.01], ["As", -0.41, 3.78, 2.0], ["Se", 3.59, 1.82, -1.49], ["As", -0.39, -3.79, 2.02], ["Se", 3.6, -1.87, -1.48], ["Se", 1.9, 3.68, 1.23], ["Se", 1.92, -3.72, 1.24], ["Se", 0.47, 3.81, -2.25]], "+3, not settled": [["Se", 1.91, -0.41, -1.58], ["Se", 0.47, -1.9, 1.65], ["Se", 0.37, 1.75, 1.85], ["Se", -1.23, 1.66, -1.75], ["Se", -2.58, -0.06, 0.93], ["Se", -1.13, -1.88, -1.69], ["As", 1.96, 1.97, 0.1], ["As", -1.89, -1.95, 2.57], ["As", 1.01, -2.3, -2.79], ["As", 0.66, 2.12, -3.17], ["As", -2.25, 1.73, 2.64], ["As", -0.7, 3.89, -0.14], ["As", -0.55, -3.92, 0.0], ["Se", 4.03, 1.51, 1.29], ["Se", 1.66, 3.9, -1.65], ["Se", 4.01, -1.92, 1.17]], "0, not settled": [["Se", -2.03, -0.14, 1.47], ["Se", -1.17, 1.66, -1.5], ["Se", 1.84, 0.38, -1.76], ["Se", -0.87, -1.93, -1.56], ["Se", 1.27, 1.59, 1.67], ["Se", 1.17, -1.88, 1.47], ["As", 0.41, 3.61, 0.44], ["As", -0.97, 1.68, 3.14], ["As", -1.06, -2.04, 2.93], ["As", 3.6, -0.83, -0.5], ["As", -3.24, -1.96, -0.79], ["As", 0.2, -3.96, 0.25], ["As", -3.58, 1.59, -0.9], ["Se", 2.64, -2.51, -2.07], ["Se", -1.8, 3.52, 1.42], ["As", -1.69, -0.2, -3.88]], "-1, not settled": [["Se", -2.12, -0.09, 1.27], ["Se", 1.13, 1.69, 1.44], ["Se", -0.79, 1.75, -1.61], ["Se", 1.15, -1.84, 1.52], ["As", 1.61, -0.59, -2.05], ["Se", -1.21, -1.77, -1.6], ["As", -1.17, 1.74, 2.76], ["As", 3.43, 0.52, -0.87], ["As", 0.0, 3.67, -0.1], ["As", -0.96, -1.96, 3.0], ["As", 0.16, -3.89, 0.16], ["As", -3.6, -1.79, -1.0], ["Se", 2.6, 2.29, -2.34], ["As", -3.84, 1.68, -0.75], ["Se", -2.04, 3.69, 1.16], ["As", -1.8, 0.03, -4.01]], "-2, not settled": [["Se", -0.82, -1.82, -1.53], ["Se", -1.15, 1.69, -1.48], ["Se", 2.08, 0.8, -1.22], ["Se", -2.04, -0.01, 1.52], ["Se", 1.05, -1.86, 1.5], ["Se", 1.15, 1.72, 1.89], ["As", -0.11, -3.67, 0.02], ["As", -1.2, -1.94, 2.88], ["As", 0.31, 3.69, 0.59], ["As", -1.0, 1.77, 3.25], ["As", 3.83, -0.61, -0.24], ["Se", 2.67, -2.24, -1.9], ["As", -3.56, 1.73, -0.79], ["As", -1.8, -0.12, -3.84], ["As", 2.01, 2.45, -2.94], ["Se", -1.92, 3.6, 1.44]], "-3, not settled": [["Se", -0.69, 1.83, -1.5], ["Se", -0.98, -1.71, -1.49], ["Se", -2.03, 0.03, 1.47], ["Se", 1.22, 1.76, 1.59], ["Se", 1.22, -1.66, 1.71], ["As", 1.94, -0.42, -1.8], ["As", -0.87, -1.8, 3.09], ["As", -0.97, 1.85, 3.06], ["As", 0.28, 3.75, 0.27], ["As", 0.31, -3.78, 0.33], ["As", 3.86, 0.49, -0.66], ["As", -1.58, 0.04, -3.67], ["As", -3.73, 1.77, -0.59], ["Se", 2.9, 2.28, -2.04], ["Se", -1.83, -3.64, 1.41], ["As", -3.94, -1.75, -0.68]]}}}, "notes": {"on all the methods": ["Charges from +5 to −3 were calculated, in a supercell of 50 atoms whose images lie 9.5 Å apart. There, at one mean-value k-point, away from Γ, VASP relaxed 163 defect structures with PBEsol, and then, with r²SCAN+rVV10, the best at each charge that the defect held. A relaxation stops, often at its first step in the second functional, once it is predicted to gain under 4 meV more in the first or 8 meV in the second (16 after its first step), and that gain is counted. One that runs out of steps may have up to 50 meV left. The size correction (after Kumagai and Oba) uses a static permittivity of 13 to 101 by axis. Of the structures in PBEsol, 84 began from random places, at charges of +5, +4, +3, +2, +1, 0 and −1, and nine of these came to no usable end. Where PBEsol left other forms near the best there, the lowest few were relaxed in r²SCAN+rVV10 too. Last, seven in PBEsol began from the best structure of a nearby charge. That stage, with its finds carried to nearby charges, lowered the first supercell's own state by 0.37 eV at +5, 0.77 eV at +4, 0.37 eV at +3, 0.53 eV at +1 and 0.14 eV at 0. Since the first supercell's size can decide between close structures, eight more of them, at charges of +5, +4, +3 and +1, were relaxed in r²SCAN+rVV10 in a larger one too. No clearly lower state came of that. After all that, five more structures were supplied, since other runs of ours suggested a lower state or a further stable charge. At −1 and −3 there were two that we had reached by relaxations, at this charge or others, from a starting structure with the guest in a host atom's place and that atom beside it. At +2, 0 and −2 there were three that we had reached by relaxations, at this charge or others, from a structure that our searches by DFT had found for another guest in this crystal. Each was relaxed in r²SCAN+rVV10 in the first supercell and, if it was sound there, in the larger one, which decides. That lowered r²SCAN+rVV10's own state by 0.28 eV at +2, 0.47 eV at 0 and 0.19 eV at −1. At −2 and −3 it gave the only state that the defect holds by itself in r²SCAN+rVV10. This study's search in PBEsol hadn't reached −2 and −3. Each form that we had reached so was also tried in PBEsol at any nearby charge where it seemed promising, and only the best were supplied.", "But for what was supplied, only its likeliest places and some random ones were calculated, so a lower one may have been missed.", "A guest that takes a host atom's site, and leaves that atom between the others, can count as this defect too, but the search often misses such forms. The values aren't compared with those of the two as separate defects, which may cost less.", "Only the nearest neighbours are listed, so longer bonds may be left out.", "Every value leaves out spin–orbit coupling, which in r²SCAN+rVV10 hardly changes the host's gap. It is strong in the 5d shell of Ta, so any level or spin that involves that shell is less sure.", "The host was relaxed with its symmetry kept. On a coarser k-mesh that both codes took, VASP's gap with the supercell's PAW files differs from our DFT code's in HSE06 by −0.013 eV (−1.2%), and in DD-RSH-CAM by +0.009 eV (+0.9%).", "DD-RSH-CAM's share of exact exchange comes from the electronic permittivity in r²SCAN, and wasn't made self-consistent. Fitted to the screening in the random-phase approximation on r²SCAN's bands, its inverse range is 1.22 Å⁻¹.", "The search can still miss a lower structure. In 91 settled defects of a random sample, twelve further random starting structures at each charge that they held lowered the least energy at some Fermi level by over 0.1 eV in 11, in r²SCAN's first supercell. The median of those falls was 0.4 eV (17% of the gap), and the largest 1.9 eV. Counting unstable charges too, 27 of 424 states fell by over 0.1 eV. This record's values include no such further random structures.", "At a charge of +5, +3 and 0, the stage with random starts replaced the search's earlier state, for a gain of under 0.5 eV. That earlier state may not have gone on to any larger supercell or hybrid, where it could be the lower. ", "To scale any error here, 0.1 eV is 9.4% of this crystal's gap in HSE06. The tests and other runs of ours that the methods' notes cite mostly used earlier builds of the programs."], "on r²SCAN+rVV10": ["Aligned by the mean electrostatic potential, HSE06's valence-band top lies 0.15 eV below r²SCAN+rVV10's, and its conduction-band bottom 0.17 eV above r²SCAN+rVV10's, whose gap is 0.74 eV with the supercell's settings. Unless it is said below, a deep level stays put while those edges move, so its depth changes by that edge's shift.", "With r²SCAN+rVV10, VASP also relaxed the states that are stable or nearly so in a larger supercell, of 100 atoms whose images lie 13.7 Å apart, and corrected them likewise. That changed their energies by +0.81 eV at +5, +0.55 eV at +4, +0.29 eV at +3, +0.51 eV at +2, +0.17 eV at +1, +0.42 eV at 0, +0.46 eV at −1, +0.54 eV at −2 and +0.50 eV at −3. In that cell they and the perfect crystal were last relaxed with four k-points in place of one, which by itself changed their energies by up to 0.15 eV. The results include those changes, while the structures and the relaxation that follows a capture are the first cell's. Any other charge takes the change of the nearest one that was repeated. Counting from the valence-band top, the first cell alone gave (+5/+4) at 0.32 eV; (+4/+3) at 0.40 eV; (+3/+2) at 0.43 eV; (+2/−1) unsettled at 0.64 eV; (−1/−2) at 0.74 eV; (−2/−3) at 0.99 eV. Not all of that is settled. A still larger cell might move (+5/+4), (+4/+3) and the formation energy by up to as much again, either way.", "At a charge of +3, it has 6 Se at 2.52 to 2.77 Å and 1 As at 2.78 Å, and one As atom has moved 3.2 Å away from it. At a charge of +4, with one unpaired electron and 55% of the atoms' spin on one Ta, it has 4 Se at 2.48 to 2.53 Å and 2 As at 2.70 to 2.72 Å, and one As atom has moved 1.2 Å away from it. At a charge of +5, it has 6 Se at 2.51 to 2.71 Å, and one As atom has moved 3.4 Å away from it. At a charge of 0, with one unpaired electron and 65% of the atoms' spin on one Ta, it has 6 Se at 2.51 to 2.66 Å, and one As atom has moved 4.6 Å away from it. At a charge of −1, it has 5 Se at 2.47 to 2.68 Å and 1 As at 2.67 Å, and one As atom has moved 2.8 Å away from it.", "At a charge of +1 it or the atoms near it can rearrange, but the best such structure that was found misses being stable by 0.17 eV where it comes nearest: it has 4 Se at 2.43 to 2.68 Å and 3 As at 2.64 to 2.75 Å, and one As atom has moved 0.9 Å away from it.", "From its element at 0 K, whatever else that would form, it costs 2.43 eV less.", "The following capture's numbers are only for information, and aren't settled, since the energy of one of its two charges isn't. At a charge of +1 the defect can capture an electron from the conduction-band bottom, which frees 0.61 eV. Of that relaxation, 0.04 eV is the correction for the cell's size, mostly for the ions' polarisation beyond it. The motion and its forces are only those within the cell. An atom moves by 1.5 Å or more, even to the nearest copy of the final structure. Any error in HSE06's gap passes into these energies. So this capture's relaxation may include a step from one well to another, which one pair of parabolas doesn't describe, and no phonon energy, Huang–Rhys factor, barrier or width is given. This capture is at the level (+1/0), 0.45 eV above the valence-band top and 0.61 eV below the conduction-band bottom. That isn't among the levels above, since the state at a charge of +1 misses being stable by 0.17 eV where it comes nearest. In that state, it has 4 Se at 2.43 to 2.68 Å and 3 As at 2.64 to 2.75 Å, and one As atom has moved 0.9 Å away from it. The guest has a host atom's site at a charge of 0 but not at +1, so the zero-phonon line and any relaxation energy include that rearrangement, which a capture may not bring about.", "At a charge of +1 and −1 at least one starting structure didn't settle, or moved atoms too far out for this cell, and is left out. Where Ta has a partly filled d or f shell, its levels are less sure, since r²SCAN misplaces such a shell. That near the valence-band top, and at so high a charge, (+5/+4) and (+4/+3) may not lie in the gap at all, given the error of the correction for the cell's size. That near the conduction-band bottom, and at so high a charge, (−1/−2) and (−2/−3) may not lie in the gap at all, given the error of the correction for the cell's size. At a charge of +5 the correction for the cell's size is 1.0 eV. It takes the charge as a point, and hasn't been tested here at so high a charge, so what rests on that state is less sure than usual. The study stops at a charge of −3, though the defect may have room for more electrons. So a level may be missing, and the formation energy too high where the Fermi level is high.", "The closed shell at a charge of +1 came out unstable beside a stable open one, from whose structure it may not have been started. So a lower form or spin of it may have been missed, and its energy and levels aren't settled. That charge may be the lowest in mid-gap, so the energy there isn't settled.", "These numbers aren't settled, and are only for information. The charges that came out stable are +5, +4, +3, 0, −1, −2 and −3. With the Fermi level at the valence-band top, the formation energy came out at 1.97 eV at a charge of +1. Counted from the valence-band top, the runs put the level (+3/0) at 0.62 eV. In mid-gap the formation energy came out at 2.14 eV.", "The level (+5/+4) lies inside r²SCAN's own valence band, and would leave the gap if it moved with that edge to HSE06's. The level (+4/+3) lies inside r²SCAN's own valence band, and would leave the gap if it moved with that edge to HSE06's. The level (−2/−3) lies inside r²SCAN's own conduction band, and would leave the gap if it moved with that edge to HSE06's. The charges +4, −1 and −2 are stable by 0.08 eV at most, which is within this method's error, so they may not all be stable. Its structure at a charge of −2 and −3 isn't described here, and may differ by bonds that are broken or made.", "The chemical potentials rest on energies at 0 K in r²SCAN+rVV10, by our DFT code, of the elements, the host and any competing phases, each relaxed within its symmetry and searched for lower magnetic states in small cells. Those phases were picked from lists of known and predicted crystals by earlier calculations and learned potentials' estimates, so one may have been missed. Unmeasured cells that seem to be only the host with a little of the guest weren't counted.", "By these energies, which may misrank them, this crystal lies at least 14 meV per atom above another form of its formula. Competing phases that are at least four fifths that formula were raised by as much for that part of their atoms, or that difference would count many times over.", "At a charge of +5, +3, 0, −1, −2 and −3 it has in effect taken one As's site in the first supercell, so the atom without a site is the host's."], "on HSE06": ["Our DFT code then relaxed the perfect cell and twelve of the defect's structures in HSE06, on the same lattice but without dispersion forces. The perfect cell's atoms moved by up to 0.03 Å, which gained 0.09 eV, and the defect's structures were given the same moves beforehand. The valence-band top and the gap of 1.02 eV are HSE06's by our DFT code for the crystal's own cell, whose atoms were relaxed likewise, but on a k-mesh and with its symmetry kept. That narrowed the gap by 0.04 eV.", "The study in r²SCAN has these doubts. The closed shell at a charge of +1 came out unstable beside a stable open one, from whose structure it may not have been started. So a lower form or spin of it may have been missed, and its energy and levels aren't settled. That charge may be the lowest in mid-gap, so the energy there isn't settled. The hybrid started only from what was supplied, and from that study's structures, so a level beside a charge of +1 isn't settled here either.", "At each structure's end our DFT code searched for a lower electronic state, with the net spin free. The atoms were held in that search, so it can miss a state that is lower only once they have moved. For the states that count it found none more than 0.03 eV lower.", "Last, this hybrid relaxed the defect straight from each supplied structure. At +2, 0, −1 and −3 that gave the state that counts, whose gain on relaxing is from there. At −2 that came to no usable end.", "With r²SCAN+rVV10, VASP also relaxed the states that are stable or nearly so in a larger supercell, of 100 atoms whose images lie 13.7 Å apart, and corrected them likewise. That changed their energies by +0.81 eV at +5, +0.55 eV at +4, +0.29 eV at +3, +0.51 eV at +2, +0.17 eV at +1, +0.42 eV at 0, +0.46 eV at −1, +0.54 eV at −2 and +0.50 eV at −3. In that cell they and the perfect crystal were last relaxed with four k-points in place of one, which by itself changed their energies by up to 0.15 eV. HSE06 wasn't run in that cell, and its energies at those charges are given the same changes. A still larger cell might move a level by up to as much again, either way. Any other charge takes the change of the nearest one that was repeated.", "As the Fermi level rises through the gap, the defect's charge seems to go from +5 to +3, then −1, then −3. (+5/+3) lies 0.19 eV above the valence-band top and 0.83 eV below the conduction-band bottom. It takes more than one electron at once, but there the charge +4 lies 0.02 eV higher, so near that a negative U isn't shown. (+3/−1) isn't settled, and came out 0.65 eV above the valence-band top and 0.37 eV below the conduction-band bottom. It takes more than one electron at once (negative U), and there the charge +2 lies 0.10 eV higher, +1 lies 0.31 eV higher and 0 lies 0.02 eV higher. (−1/−3) isn't settled: at a charge of −2, its hole might trap itself in so polar a crystal, and no distortion that would trap it was calculated. Whatever that state's energy, the charges −1 and −3 cross 0.99 eV above the valence-band top and 0.03 eV below the conduction-band bottom. The charge of −1 may not be stable at all, since the state at a charge of −2 may lie lower.", "Counting from the valence-band top, the study from r²SCAN+rVV10's energies, in HSE06's gap of 1.06 eV on r²SCAN's structure, has (+5/+4) at 0.07 eV; (+4/+3) at 0.13 eV; (+3/0) at 0.62 eV; (0/−1) at 0.66 eV; (−1/−2) at 0.82 eV; (−2/−3) at 0.95 eV. Not all of that study's levels are settled.", "At a charge of +3, it has 6 Se at 2.50 to 2.77 Å and 1 As at 2.75 Å, and one As atom has moved 3.2 Å away from it. At a charge of +5, it has 6 Se at 2.50 to 2.69 Å, and one As atom has moved 3.3 Å away from it. At a charge of −1, it has 5 Se at 2.45 to 2.67 Å and 1 As at 2.68 Å, and one As atom has moved 2.8 Å away from it. At a charge of −3, it has 5 Se at 2.43 to 2.69 Å and 1 As at 2.69 Å, and one As atom has moved 2.8 Å away from it.", "At a charge of +1 it can rearrange, but the best such structure that was found misses being stable by 0.31 eV where it comes nearest: it has 4 Se at 2.43 to 2.67 Å and 3 As at 2.65 to 2.75 Å, and one As atom has moved 0.9 Å away from it.", "The defect's own relaxation in HSE06 gained 0.09 eV at +5, 0.09 eV at +4, 0.07 eV at +3, 0.04 eV at +2, 0.03 eV at +1, 0.06 eV at 0, 0.15 eV at −1 and 0.10 eV at −3.", "The following capture's numbers are only for information, and aren't settled, since one of its two states isn't counted as stable. At a charge of −1 the defect can capture a hole from the valence-band top, which frees 0.63 eV. The atoms then rearrange, by 32.0 amu^½ Å in mass-weighted distance, and give 0.44 eV to phonons, so the emission peaks at 0.20 eV. Of that relaxation, 0.03 eV is the correction for the cell's size, mostly for the ions' polarisation beyond it. The motion and its forces are only those within the cell. An atom moves by 1.5 Å or more, even to the nearest copy of the final structure. Any error in HSE06's gap passes into these energies. So this capture's relaxation may include a step from one well to another, which one pair of parabolas doesn't describe, and no phonon energy, Huang–Rhys factor, barrier or width is given. This capture is at the level (0/−1), 0.63 eV above the valence-band top and 0.39 eV below the conduction-band bottom. That isn't among the levels above, since the state at a charge of 0 misses being stable by 0.02 eV where it comes nearest. In that state, with one unpaired electron and 62% of the atoms' spin on one Ta, it has 6 Se at 2.52 to 2.66 Å, and one As atom has moved 4.7 Å away from it.", "At a charge of +1 and −1 at least one starting structure didn't settle, or moved atoms too far out for this cell, and is left out. Where Ta has a partly filled d or f shell, its levels are less sure, since its starting structures and spins come mostly from semilocal functionals, and a hybrid too can misplace such a shell. That near the valence-band top, and at so high a charge, (+5/+3) may not lie in the gap at all, given the error of the correction for the cell's size. At a charge of +5 the correction for the cell's size is 0.5 eV. It takes the charge as a point, and hasn't been tested here at so high a charge, so what rests on that state is less sure than usual. The study stops at a charge of −3, though the defect may have room for more electrons. So a level may be missing where the Fermi level is high.", "At a charge of +5, +3, −1 and −3 it has in effect taken one As's site in the first supercell, so the atom without a site is the host's."], "on DD-RSH-CAM": ["Our DFT code then relaxed the perfect cell and twelve of the defect's structures in DD-RSH-CAM, on the same lattice but without dispersion forces. The perfect cell's atoms moved by up to 0.02 Å, which gained 0.05 eV, and the defect's structures were given the same moves beforehand. The valence-band top and the gap of 0.94 eV are DD-RSH-CAM's by our DFT code for the crystal's own cell, whose atoms were relaxed likewise, but on a k-mesh and with its symmetry kept. That narrowed the gap by 0.02 eV. DD-RSH-CAM's share of exact exchange falls from 100% at short range to 6% at long range, which is the inverse of the crystal's electronic permittivity, and is half way between at 0.4 Å.", "The study in r²SCAN has these doubts. The closed shell at a charge of +1 came out unstable beside a stable open one, from whose structure it may not have been started. So a lower form or spin of it may have been missed, and its energy and levels aren't settled. That charge may be the lowest in mid-gap, so the energy there isn't settled. The hybrid started only from what was supplied, and from that study's structures, so a level beside a charge of +1 isn't settled here either.", "At each structure's end our DFT code searched for a lower electronic state, with the net spin free. The atoms were held in that search, so it can miss a state that is lower only once they have moved. For the states that count it found none more than 0.03 eV lower.", "Last, this hybrid relaxed the defect straight from each supplied structure. At +2, 0, −1, −2 and −3 that gave the state that counts, whose gain on relaxing is from there.", "With r²SCAN+rVV10, VASP also relaxed the states that are stable or nearly so in a larger supercell, of 100 atoms whose images lie 13.7 Å apart, and corrected them likewise. That changed their energies by +0.81 eV at +5, +0.55 eV at +4, +0.29 eV at +3, +0.51 eV at +2, +0.17 eV at +1, +0.42 eV at 0, +0.46 eV at −1, +0.54 eV at −2 and +0.50 eV at −3. In that cell they and the perfect crystal were last relaxed with four k-points in place of one, which by itself changed their energies by up to 0.15 eV. DD-RSH-CAM wasn't run in that cell, and its energies at those charges are given the same changes. A still larger cell might move a level by up to as much again, either way. Any other charge takes the change of the nearest one that was repeated.", "As the Fermi level rises through the gap, the defect's charge seems to go from +5 to +3, then 0, then −1, then −2. (+5/+3) lies 0.12 eV above the valence-band top and 0.82 eV below the conduction-band bottom. It takes more than one electron at once, but there the charge +4 lies 0.04 eV higher, so near that a negative U isn't shown. (+3/0) isn't settled, and came out 0.60 eV above the valence-band top and 0.34 eV below the conduction-band bottom. It takes more than one electron at once (negative U), and there the charge +2 lies 0.07 eV higher and +1 lies 0.25 eV higher. (0/−1) lies 0.70 eV above the valence-band top and 0.24 eV below the conduction-band bottom. (−1/−2) lies 0.77 eV above the valence-band top and 0.17 eV below the conduction-band bottom.", "Counting from the valence-band top, the study from r²SCAN+rVV10's energies, in HSE06's gap of 1.1 eV, has (+5/+4) at 0.07 eV; (+4/+3) at 0.13 eV; (+3/0) at 0.62 eV; (0/−1) at 0.66 eV; (−1/−2) at 0.82 eV; (−2/−3) at 0.95 eV. That puts (+5/+4) 1.00 eV, (+4/+3) 0.93 eV, (+3/0) 0.44 eV, (0/−1) 0.40 eV, (−1/−2) 0.24 eV and (−2/−3) 0.11 eV below HSE06's conduction-band bottom. Not all of that study's levels are settled.", "At a charge of +3, it has 6 Se at 2.51 to 2.77 Å and 1 As at 2.77 Å, and one As atom has moved 3.2 Å away from it. At a charge of +5, it has 6 Se at 2.51 to 2.70 Å, and one As atom has moved 3.3 Å away from it. At a charge of 0, with one unpaired electron and 60% of the atoms' spin on one Ta, it has 6 Se at 2.52 to 2.65 Å, and one As atom has moved 4.7 Å away from it. At a charge of −1, it has 5 Se at 2.47 to 2.66 Å and 1 As at 2.68 Å, and one As atom has moved 2.8 Å away from it. At a charge of −2, with one unpaired electron and 60% of the atoms' spin on one Ta, it has 6 Se at 2.51 to 2.79 Å, and one As atom has moved 4.7 Å away from it.", "At a charge of −3 it can rearrange, but the best such structure that was found misses being stable by 0.09 eV where it comes nearest: it has 5 Se at 2.46 to 2.65 Å and 1 As at 2.70 Å, and one As atom has moved 2.8 Å away from it.", "The defect's own relaxation in DD-RSH-CAM gained 0.05 eV at +5, 0.07 eV at +4, 0.04 eV at +3, 0.02 eV at +2, 0.02 eV at +1, 0.03 eV at 0, 0.05 eV at −1, 0.06 eV at −2 and 0.03 eV at −3.", "The following capture's numbers are only for information, and aren't settled, since one of its two states isn't counted as stable. At a charge of +1 the defect can capture an electron from the conduction-band bottom, which frees 0.58 eV. Of that relaxation, 0.06 eV is the correction for the cell's size, mostly for the ions' polarisation beyond it. The motion and its forces are only those within the cell. An atom moves by 1.5 Å or more, even to the nearest copy of the final structure. Any error in DD-RSH-CAM's gap passes into these energies. So this capture's relaxation may include a step from one well to another, which one pair of parabolas doesn't describe, and no phonon energy, Huang–Rhys factor, barrier or width is given. This capture is at the level (+1/0), 0.35 eV above the valence-band top and 0.58 eV below the conduction-band bottom. That isn't among the levels above, since the state at a charge of +1 misses being stable by 0.25 eV where it comes nearest. In that state, it has 4 Se at 2.44 to 2.67 Å and 3 As at 2.65 to 2.75 Å, and one As atom has moved 0.9 Å away from it. The guest has a host atom's site at a charge of 0 but not at +1, so the zero-phonon line and any relaxation energy include that rearrangement, which a capture may not bring about.", "At a charge of +1 and −1 at least one starting structure didn't settle, or moved atoms too far out for this cell, and is left out. Where Ta has a partly filled d or f shell, its levels are less sure, since its starting structures and spins come mostly from semilocal functionals, and a hybrid too can misplace such a shell. That near the valence-band top, and at so high a charge, (+5/+3) may not lie in the gap at all, given the error of the correction for the cell's size. That near the conduction-band bottom, and at so high a charge, (−1/−2) may not lie in the gap at all, given the error of the correction for the cell's size. At a charge of +5 the correction for the cell's size is 0.5 eV. It takes the charge as a point, and hasn't been tested here at so high a charge, so what rests on that state is less sure than usual.", "The charge −1 is stable by only 0.04 eV, which is within this method's error, so it may not be stable at all.", "At a charge of +5, +3, 0, −1 and −2 it has in effect taken one As's site in the first supercell, so the atom without a site is the host's."]}, "run_times": ["HSE06 single point, with a search for lower states, in our DFT code (50 atoms): 231 s on 8 vCPUs (AMD EPYC).", "HSE06 relaxation, with a search for lower states, in our DFT code, 8 runs (50 to 51 atoms): 121 to 1,765 s each on 8 vCPUs (AMD EPYC, Intel Xeon).", "HSE06 band edges of the host in our DFT code (10 atoms): 22 s on 16 vCPUs (AMD EPYC).", "HSE06 relaxation of the host's own cell in our DFT code (10 atoms): 69 s on 8 vCPUs (AMD EPYC).", "HSE06 band edges of the host in our DFT code (10 atoms): 39 s on 8 vCPUs (AMD EPYC).", "DD-RSH-CAM single point, with a search for lower states, in our DFT code (50 atoms): 186 s on 8 vCPUs (AMD EPYC).", "DD-RSH-CAM relaxation, with a search for lower states, in our DFT code, 8 runs (50 to 51 atoms): 165 to 1,082 s each on 8 vCPUs (AMD EPYC, Intel Xeon).", "DD-RSH-CAM band edges of the host in our DFT code (10 atoms): 30 s on 16 vCPUs (AMD EPYC).", "DD-RSH-CAM relaxation of the host's own cell in our DFT code (10 atoms): 66 s on 8 vCPUs (AMD EPYC).", "DD-RSH-CAM band edges of the host in our DFT code (10 atoms): 181 s on 8 vCPUs (Intel Xeon).", "HSE06 relaxation, with a search for lower states, in our DFT code, 7 runs (50 to 51 atoms): 17 to 25 s each on one H100.", "HSE06 single point, with a search for lower states, in our DFT code (51 atoms): 13 s on one H100.", "DD-RSH-CAM relaxation, with a search for lower states, in our DFT code, 6 runs (51 atoms): 22 to 63 s each on one H100.", "DD-RSH-CAM single point, with a search for lower states, in our DFT code (51 atoms): 21 s on one H100.", "HSE06 single point of a reference in our DFT code (1 atoms): 13 s on 8 vCPUs (AMD EPYC).", "r²SCAN+rVV10 single point, with a search for lower states, in our DFT code, 8 runs (50 to 51 atoms): 43 to 144 s each on 8 vCPUs (AMD EPYC, AMD EPYC 9755, Intel Xeon).", "r²SCAN+rVV10 single point of a reference in our DFT code (1 atoms): 7 s on 8 vCPUs (Intel Xeon).", "G₀W₀ of the host in our DFT code (10 atoms): 166 s on 16 vCPUs (Intel Xeon).", "G₀W₀ of a doped supercell in our DFT code, 2 runs (51 atoms): 60 to 64 s each on 16 vCPUs (AMD EPYC)."]}